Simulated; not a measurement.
{"formula": "ZnPt3O6", "space_group": "Cmmm", "property": "point defect", "of": {"defect": "Pt vacancy", "site": ["Pt", "2b", 0.5, 0, 0]}, "method": {"name": "r²SCAN supercell at one k-point, searched from several starting structures in PBEsol, corrected for its size, and set against HSE06's band edges", "program": "VASP 6.6.1, with our DFT code for the band edges and the permittivity, and pydefect 0.10.1 for the correction", "known_error": "This sort of defect wasn't checked systematically, but donors' levels deeper than 0.1 eV were 0.4 eV from measured ones on average, and anion vacancies' 0.6 eV; formation energies were 0.5 eV off for Schottky and Frenkel pairs, nearly all in halides, and a like calculation of neutral oxygen vacancies was 0.8 eV off."}, "notes": ["This method can miss carriers that trap themselves on low-spin Co in its oxides, so it may miss one on Pt here, and a shallow level may in truth be deep.", "Two or more of the vacancy's holes can bond the anions around it in many ways, and the search began from few of those. In our tests on cations' vacancies a wider one lowered some states by over 1 eV, and changed the stable charges of 25 of 38, mostly by adding a positive one low in the gap. So at the charges that hold that many holes the energy may be too high, and a stable charge or a level may be missing or wrong.", "The remaining notes are on the crystal's structure and ground state.", "The gap of an oxide of Zn, Cd, In or tetravalent Sn in r²SCAN is often half the real one."], "caution": "Some of these results are doubtful; see the notes after them.", "structure": {"cell": {"a": 7.112, "b": 9.937, "c": 3.173}, "sites": [["Zn", "2a", 0, 0, 0], ["Pt", "2b", 0.5, 0, 0], ["Pt", "4f", 0.25, 0.25, 0.5], ["O", "4j", 0, 0.1493, 0.5], ["O", "8p", 0.211, 0.3722, 0]], "relaxed_in": "r²SCAN", "starting_structure": "a calculated one from the Materials Project"}, "values": {"host_band_gap_eV": 1.23, "stable_charges": [0, -1, -2], "further_charges_may_be_stable": true, "transition_levels": [{"charges": "0/-1", "above_valence_band_eV": 0.05, "below_conduction_band_eV": 1.18, "kind": "shallow acceptor"}, {"charges": "-1/-2", "above_valence_band_eV": 0.19, "below_conduction_band_eV": 1.04, "kind": "shallow acceptor"}], "formation_energy_with_fermi_level_at_valence_band_top_eV": {"0": 2.29, "-1": 2.34, "-2": 2.53}, "formation_energy_with_fermi_level_in_mid_gap_eV": 1.3, "growth_for_these_energies": {"chemical_potentials_from_elements_at_0_K_eV": {"Pt": 0.0}, "in_equilibrium_with": ["elemental Pt", "solid ZnO from the Materials Project"]}}, "ground_state": {"method": "r²SCAN", "program": "our DFT code", "energy_above_hull_meV_per_atom": 0, "magnetic_order": "none"}, "notes_on_the_results": {"notes": ["Charges from +2 to −2 were calculated, in a supercell of 80 atoms whose images lie 9.5 Å apart. There, at one mean-value k-point, away from Γ, VASP relaxed 17 defect structures with PBEsol, and then, with r²SCAN, the best at each charge that the defect held. A relaxation stops, often at its first step in the second functional, once it is predicted to gain under 4 meV more in the first or 8 meV in the second, and that gain is counted. One that runs out of steps may have up to 50 meV left. The size correction (after Kumagai and Oba) uses a static permittivity of 13.4 to 19.5 by axis. Of two sites it is on the one that is lowest at a charge of 0, by 1.71 eV in PBEsol. Its other charges were started only there, and on another site its levels may differ.", "Aligned by the mean electrostatic potential, HSE06's valence-band top lies 0.41 eV below r²SCAN's, and its conduction-band bottom 0.31 eV above r²SCAN's, whose gap is 0.50 eV with the supercell's settings. These values leave out spin–orbit coupling, which narrows the ground state's gap by 0.07 eV. Unless it is said below, a deep level stays put while those edges move, so its depth changes by that edge's shift.", "The level (0/−1) is shallow: no deeper state of its hole was found by a search that began in PBEsol, and a hydrogen-like model with a calculated band mass of 0.8 free-electron masses binds it by roughly 0.046 eV. The level (−1/−2) is shallow: no deeper state of its hole was found by a search that began in PBEsol, and a hydrogen-like model with a calculated band mass of 0.8 free-electron masses binds it by roughly 0.19 eV.", "At a charge of −2, its 4 nearest O (at first 1.97 Å away) move by under 0.05 Å on average.", "By these energies the crystal can't form from O₂ at 1000 K and 1 bar (−1.10 eV for O), so the growth that needs the least of that gas is taken, whether or not it is the best."]}, "run_times": {"this_property": ["Our DFT code, r²SCAN single point (10 atoms, 105 k-points): 8 s on 4 vCPUs (AMD EPYC).", "Our DFT code, HSE06 single point with band energies (10 atoms, 150 k-points, bands at 4 k-points): 80 s on 16 vCPUs (AMD EPYC).", "Our DFT code, r²SCAN single point with band energies (10 atoms, 150 k-points, bands at 4 k-points): 10 s on 4 vCPUs (AMD EPYC).", "Our DFT code, r²SCAN DFPT Γ-point phonons, permittivity and Born charges with their ground state (10 atoms, 336 k-points, 1,344-point k-mesh for the density and further k-points of its own for the field's response): 2.2 min on 16 vCPUs (AMD EPYC).", "pydefect, finite-size charge corrections, 17 runs: 2 to 3 s each on 4 vCPUs, summing to 42 s.", "Its runs, timed or not, include those on the perfect crystal, and any on an element, but not those behind its hull of competing phases."]}}